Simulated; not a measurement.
{"material": "amorphous Si₇₉H₂₁ at 2.302 g/cm³", "nominal_atomic_percent": {"H": 21.0, "Si": 79.0}, "how_its_cells_were_made": "Learned potentials (NEPs) cooled 6 melts of about 114 atoms (starting temperature 1800 to 2100 K) at 4.3 to 280 K/ps, at the stated density. Of several coolings of each, the amorphous one of lowest energy was annealed by the learned potential PET-MAD. The amorphous ones were 5 from NEP89 and 1 from the NEP fitted to PBEsol. VASP, in r²SCAN+rVV10 without spin, then relaxed each glass's atoms at 0 K. Springs hindered gas molecules from forming while it was hot. The density is an input. So fast a quench leaves far more dangling bonds than a real film has, and the composition may really crystallise or unmix.", "cell": "Number 4 of 6. One cell's values scatter about the glass's.", "atoms_in_the_cell": {"H": 24, "Si": 90}, "structure": {"method": "A learned potential's quench, last relaxed in r²SCAN+rVV10 by our DFT code.", "cubic_cell_side_angstrom": 12.256, "positions_angstrom": {"H": [[8.81, 7.99, 8.71], [3.29, 9.79, 4.53], [1.58, 5.92, 7.41], [6.16, 5.77, 7.12], [8.04, 9.64, 10.36], [3.13, 3.22, 11.78], [9.29, 3.52, 10.17], [11.1, 8.32, 0.66], [8.57, 2.25, 11.7], [9.95, 4.32, 8.22], [5.26, 4.23, 12.07], [4.88, 4.84, 8.46], [8.25, 4.29, 0.61], [6.22, 5.57, 9.72], [6.97, 8.58, 0.06], [8.8, 0.04, 10.83], [7.89, 6.15, 10.55], [10.51, 6.57, 8.22], [5.48, 5.07, 1.86], [1.01, 7.84, 11.91], [9.72, 2.13, 1.34], [1.16, 10.47, 3.3], [1.06, 8.39, 7.34], [8.27, 5.91, 8.59]], "Si": [[4.02, 9.13, 12.09], [9.04, 5.52, 0.92], [4.01, 0.87, 11.82], [0.51, 4.59, 0.06], [10.17, 0.65, 10.68], [1.72, 0.76, 11.47], [2.12, 10.93, 2.25], [0.27, 5.32, 10.12], [2.95, 3.66, 2.67], [3.71, 0.16, 3.13], [2.49, 11.51, 7.03], [4.04, 4.28, 4.7], [5.75, 6.56, 1.78], [7.03, 11.81, 0.84], [10.85, 6.85, 9.65], [8.85, 10.36, 0.94], [4.74, 7.94, 3.37], [5.77, 1.4, 10.28], [12.18, 3.35, 8.9], [3.19, 8.94, 1.96], [2.44, 5.37, 1.11], [7.36, 8.13, 8.4], [2.86, 9.42, 10.07], [4.22, 7.73, 6.75], [3.85, 4.52, 11.59], [9.08, 9.09, 11.29], [7.25, 1.69, 12.02], [8.76, 4.96, 7.59], [10.62, 8.92, 3.69], [10.31, 8.2, 5.89], [0.07, 10.78, 5.61], [12.0, 5.27, 5.13], [8.44, 9.04, 2.85], [2.7, 2.99, 6.14], [3.68, 4.43, 9.24], [6.47, 7.14, 6.52], [5.85, 10.61, 6.1], [0.98, 2.38, 2.85], [9.65, 5.68, 5.58], [7.53, 6.11, 4.69], [0.55, 0.46, 4.25], [5.2, 11.08, 11.89], [1.38, 1.51, 9.31], [0.48, 3.63, 6.61], [5.57, 11.42, 9.65], [5.86, 11.55, 2.86], [3.28, 2.39, 8.31], [6.98, 0.73, 4.25], [3.65, 9.82, 5.99], [7.9, 6.81, 2.49], [5.86, 7.0, 9.83], [1.33, 6.91, 4.53], [6.41, 9.58, 3.99], [7.55, 2.82, 3.37], [11.02, 11.34, 3.42], [6.3, 2.87, 1.47], [9.54, 3.51, 4.32], [1.58, 7.33, 2.21], [9.08, 11.96, 4.5], [9.08, 6.76, 11.21], [0.87, 9.14, 11.19], [3.31, 11.53, 9.22], [0.39, 8.49, 5.99], [6.38, 4.06, 4.92], [10.94, 11.29, 9.17], [9.9, 10.54, 6.12], [5.8, 7.69, 12.02], [11.1, 9.16, 10.1], [11.59, 7.66, 1.93], [0.85, 11.06, 0.27], [9.77, 1.62, 5.6], [7.11, 3.38, 7.08], [6.97, 10.37, 8.14], [0.33, 0.05, 7.81], [10.0, 2.52, 9.3], [3.7, 7.56, 9.0], [8.95, 11.55, 7.96], [11.96, 1.52, 6.11], [4.18, 1.96, 1.68], [0.58, 2.3, 0.55], [2.06, 5.96, 8.83], [10.95, 11.43, 1.15], [3.27, 0.82, 5.41], [11.57, 3.91, 3.33], [11.2, 5.36, 1.57], [10.74, 1.37, 0.57], [8.66, 1.63, 7.6], [3.57, 6.54, 4.93], [5.56, 0.68, 6.1], [5.55, 2.02, 8.08]]}}, "density": {"method": "It's an input.", "g_per_cm3": 2.3}, "pressure": {"method": "The static pressure at that density, in r²SCAN+rVV10 by our DFT code.", "known_error": "It was within 1.5 GPa of VASP's in 19 films. It depends on the quench, and isn't a prediction of a deposited film's stress.", "gpa": 4.2}, "thermal_conductivity": {"method": "Calculated by the harmonic theory of Allen and Feldman, in r²SCAN+rVV10 without spin, by our plane-wave PAW DFT code. That relaxed the cell's atoms again at its volume, to 0.003 eV/Å, and found its force constants by perturbation theory, at 500 eV and the k-point (¼, ¼, ¼). They were interpolated to 4×4×4 wavevectors. The long-ranged forces of the Born charges are left out in this cell, where the filled and empty levels at that k-point, which may be a defect's, lie within 0.5 eV, and the levels there are smeared by 0.05 eV. A mode's diffusivity sums its couplings to the others by the heat flux, and we gave that sum's delta function a Gaussian's standard deviation of 1.2 meV, which is four spacings of the lower half of the modes. The modes have Bose–Einstein statistics, and the structure is frozen at every temperature. Anharmonicity, the long free paths of sound waves, any electrons' heat and a film's interfaces are left out.", "known_error": "It failed its check, and can read far too low. For 17 films of silicon nitride, silicon and carbon at room temperature, it gave a median 0.7 of the measured value, and 0.4 to 1.0 for eight in ten. It told them apart no better than one constant does. Hydrogenated silicon came out at a third of the measured value, and a bulk diamond-like carbon at under a tenth. Three carbon films read 0.8 to 1.5 at room temperature, and 0.4 to 0.9 at 100 K.", "cautions": ["Some of these results are doubtful; see the notes after them."], "at_300_k_w_per_m_k": 0.614, "along_x_y_and_z_at_300_k_w_per_m_k": [0.617, 0.591, 0.634], "by_temperature_w_per_m_k": {"100 K": 0.373, "150 K": 0.482, "200 K": 0.547, "250 K": 0.588, "300 K": 0.614, "400 K": 0.643, "500 K": 0.659, "600 K": 0.667}, "notes_on_the_results": {"cautions": ["In this cell, halving or doubling the Gaussian changes the value at 100 K by 11%."]}}, "run_times": ["r²SCAN+rVV10 relaxation, perturbation theory and Allen–Feldman sums in our DFT code (114 atoms): 1,585 s on 16 vCPUs (AMD EPYC)."]}